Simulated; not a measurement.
{"material": "amorphous BaSiO₃ on Si", "family": "amorphous insulators on silicon, germanium and other cubic channels", "design": {"channel": "Si", "host": "Ba", "guest": "Si", "share": 0.5, "nitrogen": 0}, "what": "band alignment of amorphous BaSiO₃ and Si(001), as the mean of 10 stacks", "method": "A stack is periodic, with two abrupt interfaces on Si(001), and has no native oxide, interlayer, hydrogen or fixed charge. The insulator has just enough extra anions to take the electrons of the faces' cut bonds. The insulator was melted and quenched between the faces by the learned potential PET-MAD, with every mass set to 25 u, under restraints that keep the channel whole, its back bonds free of anions, the anions apart and the film unpolarised. Then r²SCAN relaxed it for up to about eight steps at one k-point, with the channel's inner planes held, and lined up the two sides by the potentials at their atoms. The insulator's edges are medians over 6 cells of the glass alone, which PET-MAD quenched and r²SCAN relaxed. They are from PBE0 with 1/ε∞ of exact exchange, in one snapshot of PET-MAD's zero-point and 300 K vibrations. The channel's edges are HSE06's at r²SCAN's lattice, with the valence edge raised as spin–orbit coupling raises r²SCAN's. The code is our DFT code, but for the channel's lattice and spin–orbit shift and the glass's ε∞, which are VASP's. The optical permittivity is from r²SCAN in VASP.", "check_against_measurements": {"summary": "This method failed its check, against internal photoemission from one group on 12 channels and photoemission from seven groups on silicon. Between channels, a change in the insulator's conduction edge over the channel's valence edge was 0.68 eV off (root mean square), where 0.5 was allowed and predicting no change gives 0.70. A change of insulator was 0.69 eV off for electrons, against 0.64, and 0.87 for holes, against 0.92. Without silica, both were about twice as far off as predicting no change. Against internal photoemission, the conduction edges of insulators other than silica lay 0.5 eV too low on silicon, on average, and 0.5 eV too high on germanium. Barriers for holes were 0.7 eV too high on average, and Al₂O₃'s and HfO₂'s on silicon 0.9 to 2.3 eV too high. Nine of the alloy channels weren't compared, SiGe among them. The channel's gap, which the barrier for electrons subtracts, is unchecked, as are the density, the permittivity and the bonds.", "properties": {}}, "caveats": ["The potential feels no long-range field, and it sets where the ions near the interface end up, and so the interface's dipole. Melting eight pairs again in r²SCAN moved their mean barriers by up to 0.7 eV, and the standard errors leave that out.", "A stack has a gap if r²SCAN gives it over 0.3 eV at its one k-point. The others are averaged in, and the mean is unsound if they are the majority.", "By our own rule, a cell is partly crystallised if its cations' strongest Bragg peak is over half a perfect crystal's. Glassy ones have 0.15 to 0.4 of it, and some lie between.", "The hybrid's gaps of these glasses can miss those of real films by about 2 eV either way. Silica's is 9.9 eV against a measured 8.9 (Afanas'ev and Stesmans, 2000)."], "against_photoemission": "This very pair wasn't compared. In the check's Si₀.₆Hf₀.₄O₂ on Si, the insulator's conduction edge over the channel's valence edge is 0.28 eV above one group's measured value, and the barrier for holes is 1.22 eV above one group's measured value. In the check's SiO₂ on Si, the insulator's conduction edge over the channel's valence edge is 0.11 eV below the median of 3 series of measurements (whose values span 0.2 eV), and the barrier for holes is 1.13 eV above the median of 5 series of measurements (whose values span 0.5 eV). This design may miss by another amount.", "percent_of_stacks_with_a_gap": 80.0, "channel_gap_ev": 1.117, "values": {"electron_barrier_ev": 1.823, "hole_barrier_ev": 3.963, "insulator_gap_ev": 6.904, "density_g_cm3": 3.955, "optical_permittivity": 2.656}, "standard_errors_of_sampling": {"electron_barrier_ev": 0.221, "hole_barrier_ev": 0.257, "insulator_gap_ev": 0.166, "density_g_cm3": 0.052, "optical_permittivity": 0.029}, "standard_deviation_between_stacks_ev": 0.651, "with_the_glass_edges_from": {"r2scan": {"electron_barrier_ev": 1.044, "hole_barrier_ev": 2.037}, "hse06": {"electron_barrier_ev": 1.226, "hole_barrier_ev": 2.816}, "dielectric_dependent_pbe0_at_rest": {"electron_barrier_ev": 1.913, "hole_barrier_ev": 4.003}}, "partly_crystallised_but_counted_with_the_rest": {"stacks": "0 of 10", "cells_of_the_glass": "0 of 6"}, "definitions": "The barrier for holes is the channel's valence edge less the insulator's, and that for electrons is the insulator's conduction edge less the channel's. By our own rule, the glass's valence edge passes over one filled level for every 20 anions, which in oxides usually puts it 0.2 to 0.7 eV under the highest, and with nitrogen can put it further. Its conduction edge passes over up to as many empty levels that are spread over fewer than ten atoms.", "run_times": ["r²SCAN and HSE06 on the channel's crystal in our DFT code (8 atoms): 26 s on 16 vCPUs (Intel Xeon).", "melt, quench and vibrations of the glass with PET-MAD, 6 runs (105 atoms): 1,019 to 1,570 s each on 4 vCPUs (AMD EPYC, Intel Xeon).", "r²SCAN relaxation of the glass in our DFT code, 6 runs (105 atoms): 133 to 418 s each on 16 vCPUs (AMD EPYC).", "levels of the glass in our DFT code, once with HSE06 and twice with dielectric-dependent PBE0, 6 runs (105 atoms): 228 to 705 s each on 16 vCPUs (AMD EPYC, Intel Xeon).", "melt and quench of the insulator on the channel with PET-MAD, 10 runs (219 atoms): 953 to 1,199 s each on 16 vCPUs (AMD EPYC, Intel Xeon).", "r²SCAN relaxation of the stack in our DFT code, 10 runs (219 atoms): 134 to 570 s each on 16 vCPUs (AMD EPYC, Intel Xeon)."]}